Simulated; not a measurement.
{"formula": "Sr4Fe3IrO12", "space_group": "P4/m", "property": "Mössbauer parameters", "of": {"nucleus": "193Ir"}, "method": {"name": "r²SCAN", "program": "dft", "known_error": "These runs use the DFT code's usual PAW data, as the ground state did."}, "notes": ["The hyperfine field rests on the calculated magnetic order, leaves out its orbital and dipolar parts, which can be as large, and isn't given as a value. It has hardly been tested at this nucleus, and may be several times off.", "Spin–orbit coupling is left out, which can move the gradients at and beside Ir. In our tests it moved some heavy elements' by next to nothing, and Bi's in Bi₂Se₃ by over half.", "The gradients are those of the magnetic state, whose order, uneven filling of the orbitals or slight distortion can give a site a gradient or an asymmetry that the structure's symmetry forbids.", "The gradient at Ir depends on how its open d shell is filled, which spin–orbit coupling, left out here, can change. In our tests on four salts of Fe with nearly degenerate d orbitals, the splittings were mostly 1.6 to 3 times too large.", "The remaining notes are on the crystal's structure and ground state.", "The magnetic orders were compared without spin–orbit coupling, which is strong on Ir, and can change which is lowest.", "r²SCAN+U can choose the wrong magnetic order, or give one to a crystal that really has none."], "caution": "The crystal's structure or ground state is in some doubt; see the notes after the results.", "structure": {"cell": {"a": 5.465, "c": 8.012}, "sites": [["Sr", "4i", 0, 0.5, 0.2353], ["Fe", "1a", 0, 0, 0], ["Fe", "1b", 0, 0, 0.5], ["Fe", "1c", 0.5, 0.5, 0], ["Ir", "1d", 0.5, 0.5, 0.5], ["O", "2g", 0, 0, 0.2491], ["O", "2h", 0.5, 0.5, 0.2609], ["O", "4j", 0.2504, 0.2654, 0], ["O", "4k", 0.2029, 0.69, 0.5]], "relaxed_in": "r²SCAN+U (U = 2.5 eV on Fe)", "starting_structure": "a guess, made by putting other elements into another crystal's structure, and relaxing or resizing it with learned potentials"}, "values": {"sites": {"Ir": {"isomer_shift_mm_per_s": 0.75, "quadrupole_splitting_mm_per_s": -0.43, "Vzz_1e21_V_per_m2": -2.8, "asymmetry": 0, "Vzz_axis": "along c (towards a neighbouring O)", "contact_hyperfine_field_T": null}}}, "ground_state": {"method": "r²SCAN+U", "program": "dft", "energy_above_hull_meV_per_atom": 0, "magnetic_order": "ferrimagnetic"}, "notes_on_the_results": {"notes": ["The parameters are for atoms at rest. Velocities are for the γ ray of 73 keV. They are calculated without the U, on the structure and in the magnetic order that r²SCAN+U gave. The splitting has the sign of eQVzz, for the ground level's tabulated quadrupole moment Q of +751 mb (Stone, IAEA, INDC(NDS)-0833, 2021).", "At Ir the calculation gives a contact hyperfine field of −96.4 T, counted as positive along the crystal's net spin moment.", "By Löwdin's projections in the DFT code, Ir's d orbitals hold 6.56 electrons, and dxy + dx²−y² − (dxz + dyz)/2 − dz² is +0.01, with z along the axis of Vzz. These counts move charge from anions to cations, so they compare only between sites with like neighbours, and to about 0.03 electron. A positive imbalance makes Vzz more positive, but uneven p orbitals, which aren't counted, often outweigh it.", "The isomer shift is against Ir metal, from the density at the nucleus by a straight line that is fitted to the measured shifts of 7 sites. So few sites make the known error itself unsure, and five of them are complex ions, which we calculated in salts of our own choice.", "The remaining notes are on the crystal's structure and ground state.", "The electrons with a U may settle in several states, and this is the lowest that a search found in this cell.", "The crystal has moments on Ir, which has no U, and in our tests on such compounds the gap in r²SCAN+U was typically a third of HSE06's."]}, "run_times": {"this_property": ["r²SCAN single point with electric field gradients (20 atoms, 150 k-points, spin-polarised): 87 s on 4 vCPUs (Intel Xeon).", "r²SCAN single point (20 atoms, 36 k-points, spin-polarised): 31 s on 4 vCPUs (Intel Xeon).", "r²SCAN single point, 2 runs (20 atoms, 150 k-points, spin-polarised): 21 to 22 s each on 16 vCPUs (AMD EPYC).", "Together these used 19 vCPU-minutes."]}}